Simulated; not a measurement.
{"formula": "CaAl2O4", "space_group": "P2_1/m", "property": "surface energy and band edges", "of": {"face": "(0 0 1)", "termination": "Ca, with 2 O at 0.85 Å beneath it as cut"}, "method": {"name": "r²SCAN on a slab, with HSE06 for the band edges that are marked so", "program": "dft", "known_error": "In our tests on ten faces, ionisation energies were on average 0.4 eV off in HSE06 and 0.8 in r²SCAN, and up to 1.1 and 1.7 too low (MgO), and seven faces' affinities 0.3 and 0.4 eV off on average, and up to 0.9 and 1.2; the surface energy is untested."}, "notes": ["The cut breaks 19.1 Ca–O (2.33 to 2.34 Å) bonds per nm², for the two new faces together.", "The slab is bare and stoichiometric. A learned potential (PET-OMat) chose its cut and starting positions, from which r²SCAN relaxed it, with its middle held. A reconstruction may have been missed.", "The remaining notes are on the crystal's structure and ground state.", "The gap in r²SCAN is typically 20 to 30% too narrow, by our tests."], "structure": {"cell": {"a": 5.559, "b": 3.761, "c": 7.052, "beta": 101.4}, "sites": [["Ca", "2e", 0.2313, 0.25, 0.4282], ["Al", "2e", 0.3464, 0.25, 0.8712], ["Al", "2e", 0.8442, 0.25, 0.8877], ["O", "2e", 0.0424, 0.25, 0.6969], ["O", "2e", 0.1433, 0.25, 0.0746], ["O", "2e", 0.5568, 0.25, 0.6934], ["O", "2e", 0.6421, 0.25, 0.0715]], "relaxed_in": "r²SCAN", "starting_structure": "a calculated one from the Materials Project", "slab": {"atoms": 42, "thickness_A": 20.7, "surface_cell": {"a": 3.76, "b": 5.56, "gamma": 90.0}}}, "values": {"surface_energy_J_per_m2": 1.29, "ionisation_energy_eV": 3.08, "electron_affinity_eV": -2.62, "ionisation_energy_hse06_eV": 3.71, "electron_affinity_hse06_eV": -3.17, "tensile_surface_stress_averaged_over_directions_N_per_m": 0.2, "outer_atoms_move_out_from_slab_middle_A": {"Ca": -0.23}}, "ground_state": {"method": "r²SCAN", "program": "dft", "energy_above_hull_meV_per_atom": 0, "magnetic_order": "none"}, "notes_on_the_results": {"notes": ["The slab's lowest empty level lies 3.1 eV below the crystal's conduction band. It isn't counted as a state of the face, since it is bound by under 0.7 eV, if at all, and so probably spreads into the vacuum."]}, "run_times": {"this_property": ["The learned potential PET-OMat, first guess at the structure, which DFT may not use (14 atoms): 8 s on 4 vCPUs (Intel Xeon).", "The learned potential PET-OMat, screening and relaxations of candidate slabs, 3 runs (at most 128 atoms): from 39 s (1 face) to 5.5 min (15 faces) on 16 vCPUs, summing to 6.8 min.", "r²SCAN relaxation in a fixed cell, 6 runs (cell with vacuum): from 13 s (28 atoms, 15 k-points, 5 steps) to 2.0 min (42 atoms, 10 k-points, 5 steps) on 16 vCPUs, summing to 4.6 min.", "r²SCAN single point, 5 runs (cell with vacuum): from 11 s (42 atoms, 18 k-points) to 22 s (70 atoms, 18 k-points) on 16 vCPUs (AMD EPYC), summing to 74 s.", "r²SCAN single point, 7 runs: from 10 s (14 atoms, 84 k-points) to 73 s (42 atoms, 6 k-points, cell with vacuum) on 4 vCPUs, summing to 3.6 min.", "r²SCAN single point with band energies, 3 runs (cell with vacuum): from 19 s (42 atoms, 24 k-points, bands at 33 k-points) to 47 s (70 atoms, 12 k-points, bands at 29 k-points) on 16 vCPUs (AMD EPYC), summing to 1.9 min.", "r²SCAN single point with band energies, 2 runs (14 atoms, bands at 1 k-point): 8 s (36 k-points) and 9 s (48 k-points) on 4 vCPUs (Intel Xeon).", "HSE06 single point with band energies (14 atoms, 36 k-points, bands at 4 k-points): 34 s on 16 vCPUs (AMD EPYC).", "HSE06 single point, 3 runs (cell with vacuum): from 60 s (28 atoms, 12 k-points) to 3.1 min (42 atoms, 8 k-points) on 16 vCPUs (AMD EPYC), summing to 6.2 min.", "Together these used 5.9 vCPU-hours.", "These runs were for 3 cuts of its faces together."]}}